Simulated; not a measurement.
{"formula": "KNbO(SeO3)2", "space_group": "Cmc2_1", "property": "refractive index and optical absorption", "method": {"name": "r²SCAN+rVV10 by independent particles, moved to HSE06's gap, without excitons, local fields, phonons or spin–orbit coupling", "program": "dft", "known_error": "In our tests on 54 crystals with direct gaps over 1.2 eV, it missed the refractive index measured below the gap by 3% on average, while Abbe numbers were about a quarter too high, and absorption near the edge was often only half the measured."}, "notes": ["Local fields would lower the index and the absorption most for light polarised perpendicular to its layers. In our tests on four layered semiconductors, that index less the one within the layers was 0.2 to 0.6 too high, so a large birefringence may be half the real one, and a small one many times too small or of the wrong sign.", "The onsets share the error of HSE06's gap. In our tests on 35 oxides of early transition metals to which it gave over 4 eV, HSE06's gap was always wider than the measured one, mostly an edge of absorption, by 1.0 eV on average.", "Coordinates of k are in the reciprocal axes of the conventional cell.", "The remaining notes are on the crystal's structure and ground state.", "In a wide-gap oxide of Ti, V, Nb, Ta, Mo or W, the gap in r²SCAN+rVV10 is typically 0 to 15% below the measured edge of absorption, by our tests."], "values": {"refractive_index_at_long_wavelengths": 1.98, "electronic_permittivity": 3.93, "refractive_index_at_589_nm": 2.04, "refractive_index_at_589_nm_by_polarisation": {"along a": 1.91, "along b": 2.08, "along c": 2.12}, "birefringence_at_long_wavelengths": 0.19, "birefringence_at_589_nm": 0.208, "abbe_number": 25, "onset_of_direct_absorption_at_1_per_μm_eV": 4.46, "onset_above_band_gap_eV": 0.04, "onset_of_direct_absorption_at_10_per_μm_eV": 4.88, "direct_absorption_at_589_nm_per_μm": 0, "efficiency_of_an_ideal_solar_cell_0.5_μm_thick_by_direct_absorption_percent": 0.0}, "structure": {"cell": {"a": 10.806, "b": 8.086, "c": 7.403}, "sites": [["K", "4a", 0, 0.0443, 0], ["Nb", "4a", 0, 0.484, 0.4443], ["Se", "8b", 0.2148, 0.257, 0.7208], ["O", "4a", 0, 0.4145, 0.211], ["O", "8b", 0.1287, 0.3295, 0.5354], ["O", "8b", 0.1291, 0.3419, 0.8997], ["O", "8b", 0.1664, 0.0648, 0.7305]], "relaxed_in": "r²SCAN+rVV10", "starting_structure": "a guess, made by putting other elements into another crystal's structure, and relaxing or resizing it with learned potentials"}, "ground_state": {"method": "r²SCAN+rVV10", "program": "dft", "energy_above_hull_meV_per_atom": 0, "magnetic_order": "none"}, "notes_on_the_results": {"notes": ["Every transition is moved up by 0.96 eV, which makes the least direct gap 4.42 eV, as in HSE06. That is also its band gap, to within 0.02 eV.", "The transition across r²SCAN+rVV10's least direct gap, at the zone-boundary point k = (1, 0, 0), is weak: its Kane energy 2|p|²/m is 0.49 eV, as a mean over polarisations (0.00 along a, 0.00 along b and 1.5 along c). That is summed over the 2 transitions within about 0.03 eV of the lowest. The first transition at that point whose mean Kane energy is 1 eV or more lies 0.48 eV higher.", "Some polarisation reaches 1 per μm at 4.42 eV, and at 4.65 eV all of them do, a spread of 0.23 eV. By axis, it is first reached at 4.65 eV along a, 4.63 eV along b and 4.42 eV along c.", "Up to 11 eV, the mean ε₂, smoothed by 0.1 eV, has a peak of 5.8 at 6.2 eV."]}, "run_times": {"this_property": ["HSE06 single point with band energies (22 atoms, 3×3×3 k-mesh, bands at 6 k-points): 42 s on 16 vCPUs (Intel Xeon).", "r²SCAN+rVV10 single point with independent-particle optics (22 atoms, 60 k-points, 30-point k-mesh for the optics, 175 bands, k·p interpolation between the k-points): 1.9 min on 4 vCPUs (Intel Xeon).", "r²SCAN+rVV10 single point with independent-particle optics (22 atoms, 60 k-points, 1 k-point for the optics, 46 empty bands): 63 s on 4 vCPUs (Intel Xeon).", "Together these used 23 vCPU-minutes."]}}